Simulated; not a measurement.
{"material": "amorphous SiO₂/largely crystalline HfO₂ with an oxide layer of 50% Pa and 50% Ti, at 3.6×10¹⁴ cations/cm²", "family": "thinner and thicker dipole layers between amorphous silica and largely crystalline hafnia", "design": {"dopant": "Pa", "codopant": "Ti", "share": 50, "cations": 4}, "added_cations_1e14_per_cm2": {"Pa": 1.81, "Ti": 1.81}, "method": "Learned potentials made this structure. NEP89 quenched the two films, and PET-MAD relaxed them, and then, with every mass set to 25 u, melted the middle of the stack at 5000 K, held it at 3200 K for 4.5 ps, cooled it to 1400 K in 9 ps and then to 100 K, and relaxed it. r²SCAN at 500 eV (PAW, Γ point, dipole correction) then relaxed it for up to 12 steps, towards 0.12 eV/Å. Atoms tagged 0 stayed where the potentials put them, and those tagged 2 moved as one body. The undoped stacks' and crystalline oxides' values were calculated beforehand in the DFT code, with the same PAW files. A threshold shift is the vacuum step of a blank, which is the same stack with a layer of HfO₂, less this stack's. The blank's layer has as many cations as this one. What HSE06 adds to the blank is taken from a blank with eight. No cell was tested for whether bonds still join the silica to the hafnia.", "check_against_measurements": "At this dose the method failed its check. With La, Al and Y, mean shifts from the blank were 0.165 V off, where predicting no shift gives 0.166, though the three came out in the measured order. From the stack with no layer, which wasn't the check's zero, they were 0.05 V off. The measured values were interpolated or scaled from other doses, and the other elements and quantities are unchecked at this one. No measured shift was compared for Pa. Measured with Ti alone, in other stacks: about +0.25 V for 1 nm of its oxide (Maeng et al., Applied Physics Letters 96, 082905, 2010).", "limits": "There is no silicon channel, gate metal or fixed charge, and the layer was put at the interface by hand. The potentials have no explicit long-range electrostatics. PET-MAD's energies favour large dipoles more than r²SCAN's do, so it probably exaggerates differences between layers. The slab's free faces can set its gap. The melt's height is fixed by an assumed volume for each oxide, which the added thickness mostly repeats.", "note": "This is one small glass. Its step scatters from glass to glass by 0.6 to 1.2 V, depending on the layer, so only the mean of many is a prediction. A state's shares are as the DFT code divides it among the atoms, and another division would give other shares.", "zero_of_the_shifts": "The blank only adds HfO₂ to HfO₂, which should shift nothing, yet its vacuum step lies 0.21 ± 0.05 V from that of the stack with no layer, for an unknown cause. So the zero of these shifts is unsure by about that much, and those from the blank were mostly more negative than the measured ones. This layer's mean shift is negative from the blank and positive from the stack with no layer, so the calculation doesn't show which way it moves a threshold.", "threshold_shift_of_all_cells_V": {"mean": -0.113, "standard_error": 0.058, "cells": 128, "mean_from_the_stack_with_no_layer": 0.1}, "r2SCAN": {"vacuum_step_hafnia_less_silica_eV": -0.79, "slab_gap_eV": 1.887, "highest_filled_state_shares": {"O": 0.93, "Si": 0.07, "Hf": 0.0, "Pa": 0.0, "Ti": 0.0}, "lowest_empty_state_shares": {"O": 0.11, "Si": 0.0, "Hf": 0.02, "Pa": 0.88, "Ti": 0.0}, "threshold_shift_V": -0.848, "largest_force_left_eV_per_angstrom": 0.081, "dopants": {"Pa": {"effective_coordination_number": 4.75, "oxygen_bond_angstrom": 2.157, "share_of_its_oxygens_on_Si": 0.25, "share_of_its_oxygens_on_Hf": 0.83}, "Ti": {"effective_coordination_number": 4.02, "oxygen_bond_angstrom": 1.882, "share_of_its_oxygens_on_Si": 0.5, "share_of_its_oxygens_on_Hf": 0.7}}, "Si_O_Si_bridges": 40, "oxygens_on_one_Si": 15, "O_O_bonds": 0}, "HSE06_on_that_structure": {"vacuum_step_hafnia_less_silica_eV": -0.826, "slab_gap_eV": 3.378}, "structure_from_the_learned_potentials": {"cell_angstrom": [10.5, 10.5, 28.0], "elements": "O O Si O Si O Si O O O O Si O Si O O Si O O O O O O Si O O O O Si O O O Si Si Si O O Si O O Si O Si O O Si Si O O Si O Si Si O Si Si O O O O O O O O O O O Si O O Si Si O O Hf Hf O O O Hf Hf O O O O Hf Hf O Hf O Hf Hf O O O O O O O Hf Hf O O O O O O O O O Hf Hf O O O Hf Hf O O Hf O Hf O O O O Hf O Hf Hf O Hf Hf O O O O O Hf O Hf O O O O O O Pa O Ti Ti Pa O O O O O", "tags": "0000110011101101010100000011000010000101101100111010111101000110010010101112212211121221222121112122111121111221121212222122211122211222121212211111111111111", "positions_angstrom": [[2.664, 7.051, 7.492], [5.564, 3.476, 7.963], [6.219, 0.589, 6.993], [2.446, 10.055, 8.903], [4.279, 4.308, 11.77], [6.638, 2.174, 10.442], [6.163, 3.412, 6.462], [1.375, 8.033, 5.459], [0.106, 7.522, 12.323], [6.582, 6.936, 10.137], [0.057, 4.016, 14.768], [8.824, 4.387, 7.281], [4.843, 5.827, 11.858], [6.752, 2.824, 11.998], [7.292, 1.156, 8.105], [0.473, 5.216, 11.131], [5.41, 6.345, 5.969], [3.981, 7.166, 9.794], [6.736, 7.254, 5.66], [0.385, 9.922, 10.329], [0.376, 8.959, 7.71], [8.032, 5.595, 7.96], [9.531, 3.603, 8.521], [0.558, 3.048, 8.543], [3.46, 4.846, 8.541], [6.916, 9.828, 6.258], [0.423, 10.304, 13.155], [9.222, 1.356, 10.167], [0.179, 8.973, 6.112], [4.008, 6.889, 5.275], [3.392, 2.081, 8.563], [5.607, 4.732, 5.645], [1.236, 3.815, 11.411], [7.649, 8.38, 6.451], [3.836, 6.4, 8.419], [9.908, 4.815, 6.14], [5.872, 1.86, 5.996], [7.63, 1.276, 14.249], [5.21, 6.528, 7.568], [1.165, 7.584, 9.852], [9.506, 5.126, 15.346], [7.77, 8.082, 8.061], [5.149, 7.125, 10.915], [9.176, 6.841, 10.054], [9.162, 8.438, 5.813], [3.307, 0.58, 7.941], [7.873, 6.823, 9.092], [4.324, 10.052, 13.858], [0.732, 2.511, 12.312], [0.934, 4.253, 6.034], [2.687, 4.23, 12.035], [4.21, 3.451, 8.827], [7.832, 1.578, 9.572], [6.832, 1.406, 12.84], [1.127, 9.082, 9.149], [3.642, 9.368, 12.513], [0.987, 2.714, 5.413], [4.568, 3.613, 10.363], [1.383, 4.032, 7.564], [1.86, 5.415, 5.401], [4.829, 0.07, 7.689], [1.278, 3.022, 9.978], [9.171, 1.625, 14.24], [2.594, 0.757, 6.486], [7.766, 3.491, 6.481], [7.053, 7.599, 15.807], [0.278, 0.039, 5.606], [2.464, 6.873, 5.872], [4.809, 8.509, 11.736], [0.528, 1.597, 7.794], [0.1, 6.807, 10.87], [1.073, 1.298, 6.265], [4.226, 8.473, 16.856], [2.131, 5.536, 17.539], [6.056, 7.377, 17.464], [2.442, 8.718, 22.304], [0.972, 8.721, 20.911], [9.01, 0.579, 16.832], [8.943, 8.729, 20.704], [2.444, 1.716, 22.304], [0.738, 7.04, 17.086], [1.562, 8.615, 18.027], [4.526, 7.053, 19.026], [1.297, 10.469, 22.725], [4.525, 3.036, 16.409], [2.443, 5.214, 22.302], [10.36, 3.467, 21.188], [7.943, 3.491, 18.148], [7.697, 5.219, 22.288], [3.741, 6.966, 22.674], [5.106, 6.968, 21.198], [8.148, 9.187, 16.102], [3.74, 10.467, 22.679], [2.003, 7.578, 15.521], [10.165, 8.796, 16.203], [10.3, 6.752, 18.94], [8.943, 1.718, 20.706], [10.054, 0.128, 19.04], [0.975, 5.216, 20.905], [5.104, 10.468, 21.201], [0.532, 2.145, 14.422], [1.738, 10.098, 15.445], [6.719, 2.294, 15.188], [5.38, 5.418, 17.108], [3.689, 8.722, 20.718], [10.086, 5.17, 16.945], [2.729, 3.223, 18.439], [10.374, 3.602, 19.074], [4.112, 0.497, 16.265], [6.219, 8.719, 20.905], [5.107, 3.467, 21.198], [0.681, 8.28, 14.078], [5.099, 3.482, 19.057], [6.221, 1.716, 20.912], [6.315, 1.624, 17.715], [10.362, 6.968, 21.187], [0.657, 10.463, 17.333], [8.994, 6.971, 22.656], [6.55, 10.466, 22.723], [7.696, 8.719, 22.29], [8.947, 5.22, 20.703], [3.918, 5.049, 18.515], [1.296, 3.468, 22.725], [8.992, 10.471, 22.667], [3.693, 1.715, 20.718], [7.218, 9.337, 17.848], [6.565, 3.694, 16.735], [5.164, 3.274, 12.701], [7.698, 1.717, 22.294], [10.358, 10.471, 21.191], [3.741, 3.464, 22.674], [3.434, 9.057, 18.668], [4.153, 1.693, 18.176], [6.221, 5.219, 20.904], [6.552, 3.472, 22.719], [1.299, 6.965, 22.72], [7.433, 6.51, 18.531], [8.991, 3.47, 22.659], [8.879, 5.26, 18.697], [3.693, 5.214, 20.718], [1.057, 3.668, 17.561], [0.975, 1.719, 20.909], [6.552, 6.97, 22.718], [7.971, 4.721, 15.583], [2.461, 0.4, 18.291], [2.632, 8.412, 13.377], [10.042, 6.616, 14.94], [7.998, 0.927, 18.592], [0.799, 1.95, 16.523], [3.251, 9.162, 15.345], [0.934, 0.519, 11.632], [4.504, 1.752, 14.662], [2.594, 2.201, 14.274], [7.762, 3.965, 12.171], [2.755, 10.488, 11.715], [4.872, 10.442, 19.096], [7.333, 10.267, 14.702]]}, "structure_after_r2SCAN": {"cell_angstrom": [10.5, 10.5, 28.0], "elements": "O O Si O Si O Si O O O O Si O Si O O Si O O O O O O Si O O O O Si O O O Si Si Si O O Si O O Si O Si O O Si Si O O Si O Si Si O Si Si O O O O O O O O O O O Si O O Si Si O O Hf Hf O O O Hf Hf O O O O Hf Hf O Hf O Hf Hf O O O O O O O Hf Hf O O O O O O O O O Hf Hf O O O Hf Hf O O Hf O Hf O O O O Hf O Hf Hf O Hf Hf O O O O O Hf O Hf O O O O O O Pa O Ti Ti Pa O O O O O", "tags": "0000110011101101010100000011000010000101101100111010111101000110010010101112212211121221222121112122111121111221121212222122211122211222121212211111111111111", "positions_angstrom": [[2.664, 7.051, 7.492], [5.564, 3.476, 7.963], [6.219, 0.589, 6.993], [2.446, 10.055, 8.903], [4.318, 4.316, 11.765], [6.595, 2.074, 10.451], [6.163, 3.412, 6.462], [1.375, 8.033, 5.459], [0.181, 7.537, 12.309], [6.621, 6.892, 10.109], [0.234, 3.949, 14.635], [8.824, 4.387, 7.281], [4.892, 5.828, 11.862], [6.778, 2.826, 11.949], [7.292, 1.156, 8.105], [0.503, 5.218, 11.128], [5.41, 6.345, 5.969], [4.006, 7.146, 9.804], [6.736, 7.254, 5.66], [0.421, 9.941, 10.345], [0.376, 8.959, 7.71], [8.032, 5.595, 7.96], [9.531, 3.603, 8.521], [0.558, 3.048, 8.543], [3.46, 4.846, 8.541], [6.916, 9.828, 6.258], [0.632, 10.304, 13.161], [9.223, 1.361, 10.13], [0.179, 8.973, 6.112], [4.008, 6.889, 5.275], [3.392, 2.081, 8.563], [5.607, 4.732, 5.645], [1.281, 3.821, 11.391], [7.649, 8.38, 6.451], [3.836, 6.4, 8.419], [9.908, 4.815, 6.14], [5.872, 1.86, 5.996], [7.799, 1.306, 14.206], [5.21, 6.528, 7.568], [1.19, 7.59, 9.84], [9.731, 5.049, 15.304], [7.77, 8.082, 8.061], [5.21, 7.1, 10.89], [9.215, 6.856, 10.041], [9.162, 8.438, 5.813], [3.307, 0.58, 7.941], [7.909, 6.817, 9.083], [4.484, 10.058, 13.776], [0.852, 2.47, 12.259], [0.934, 4.253, 6.034], [2.726, 4.261, 12.019], [4.21, 3.451, 8.827], [7.816, 1.541, 9.577], [6.905, 1.444, 12.851], [1.129, 9.087, 9.149], [3.803, 9.365, 12.443], [0.987, 2.714, 5.413], [4.59, 3.616, 10.358], [1.383, 4.032, 7.564], [1.86, 5.415, 5.401], [4.829, 0.07, 7.689], [1.315, 3.05, 9.953], [9.339, 1.608, 14.117], [2.594, 0.757, 6.486], [7.766, 3.491, 6.481], [7.307, 7.585, 15.68], [0.278, 0.039, 5.606], [2.464, 6.873, 5.872], [4.969, 8.517, 11.673], [0.528, 1.597, 7.794], [0.134, 6.809, 10.864], [1.073, 1.298, 6.265], [4.49, 8.406, 16.752], [2.396, 5.467, 17.443], [6.328, 7.303, 17.328], [2.719, 8.639, 22.197], [1.248, 8.642, 20.803], [9.264, 0.55, 16.744], [9.219, 8.65, 20.596], [2.72, 1.638, 22.196], [0.984, 6.942, 16.979], [1.817, 8.523, 17.914], [4.808, 6.996, 18.921], [1.573, 10.391, 22.618], [4.729, 2.978, 16.325], [2.72, 5.136, 22.194], [10.636, 3.389, 21.081], [8.238, 3.311, 18.101], [7.973, 5.141, 22.181], [4.018, 6.888, 22.567], [5.382, 6.89, 21.091], [8.376, 9.182, 15.996], [4.016, 10.389, 22.572], [2.252, 7.512, 15.421], [10.402, 8.758, 16.079], [10.543, 6.663, 18.822], [9.219, 1.64, 20.599], [10.32, 0.069, 18.937], [1.251, 5.138, 20.798], [5.38, 10.39, 21.094], [0.723, 2.073, 14.358], [1.985, 10.028, 15.368], [6.936, 2.337, 15.158], [5.581, 5.382, 16.974], [3.965, 8.644, 20.611], [10.386, 5.036, 16.866], [3.008, 3.158, 18.392], [10.668, 3.514, 18.982], [4.34, 0.459, 16.193], [6.495, 8.641, 20.798], [5.384, 3.389, 21.091], [0.883, 8.251, 14.044], [5.408, 3.453, 18.903], [6.497, 1.638, 20.804], [6.532, 1.548, 17.627], [10.638, 6.89, 21.08], [0.923, 10.384, 17.258], [9.27, 6.893, 22.549], [6.827, 10.388, 22.616], [7.972, 8.641, 22.183], [9.223, 5.142, 20.596], [4.166, 5.004, 18.418], [1.572, 3.39, 22.618], [9.268, 10.393, 22.559], [3.969, 1.637, 20.61], [7.5, 9.287, 17.752], [6.756, 3.628, 16.766], [5.213, 3.276, 12.683], [7.974, 1.639, 22.187], [10.634, 10.393, 21.084], [4.017, 3.385, 22.567], [3.69, 8.957, 18.577], [4.397, 1.594, 18.093], [6.497, 5.141, 20.797], [6.828, 3.393, 22.612], [1.575, 6.887, 22.612], [7.678, 6.336, 18.359], [9.268, 3.391, 22.552], [9.161, 5.145, 18.593], [3.969, 5.136, 20.61], [1.354, 3.583, 17.489], [1.251, 1.641, 20.802], [6.829, 6.892, 22.61], [8.206, 4.686, 15.64], [2.705, 0.314, 18.204], [2.81, 8.384, 13.279], [10.298, 6.545, 14.948], [8.262, 0.92, 18.495], [1.053, 1.887, 16.431], [3.481, 9.087, 15.264], [1.11, 0.495, 11.616], [4.701, 1.731, 14.607], [2.786, 2.128, 14.158], [7.773, 3.987, 12.006], [2.916, 10.47, 11.632], [5.113, 10.346, 18.993], [7.479, 10.304, 14.674]]}, "run_times": ["melt and quench of 2 cells with the learned potential PET-MAD, 64 runs (157 atoms): 2,881 to 5,072 s each on 4 vCPUs (AMD EPYC, Intel Xeon).", "r²SCAN relaxation, 128 runs (157 atoms): 194 to 1,286 s each on 16 vCPUs (AMD EPYC, Intel Xeon).", "HSE06 single point, 4 runs (157 atoms): 409 to 692 s each on 16 vCPUs (AMD EPYC)."]}